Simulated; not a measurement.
{"series": "H-MoTe₂ in rhombohedral (ABC) stacking", "what_changes": "the number of layers", "about": "These values are gathered from the members' own records, and the series may have further members that aren't given here. A pair of members is compared in the methods that have both. The methods disagree on it if two put it in opposite orders, each by more than any stated margin, and it's otherwise too close to tell if one is within that margin. Signs are counted likewise. A percentage is null where the mean size is within the margin. Agreement between methods doesn't show that they're right.", "quantities": [{"quantity": "the potential's step, in mV", "methods_and_checks": ["Plane-wave PAW DFT in VASP, for free-standing layers with static nuclei, each in its method's own structure. Any values in HSE06 or the RPA are instead single points on the r²SCAN+rVV10 structures. Each layer's type of structure is assumed, and it may never have been made in that form. A stacking's letters are its planes' sites from the bottom, with capitals for the anions and a space between layers. A step is the electrostatic potential in the vacuum above less that below. r²SCAN+rVV10's steps are 10% off measured ones in bilayers and 20% in thicker stacks, for BN and dichalcogenides. It puts MoS₂'s above those of WS₂, MoSe₂ and WSe₂, where the one study of all four puts it lowest. Binding energies and gaps weren't checked against measurements. "], "members": [{"member": "3 layers, as AbA BcB CaC", "r²SCAN+rVV10": -105.0, "LDA": -139.2, "HSE06-D3(BJ)": -103.7}, {"member": "4 layers, as AbA BcB CaC AbA", "r²SCAN+rVV10": -157.6, "LDA": -209.0, "HSE06-D3(BJ)": -157.5}, {"member": "5 layers, as AbA BcB CaC AbA BcB", "r²SCAN+rVV10": -212.7, "LDA": -278.4, "HSE06-D3(BJ)": -212.7}, {"member": "6 layers, as AbA BcB CaC AbA BcB CaC", "r²SCAN+rVV10": -264.5, "LDA": -346.4, "HSE06-D3(BJ)": -264.6}, {"member": "7 layers, as AbA BcB CaC AbA BcB CaC AbA", "r²SCAN+rVV10": -317.7, "LDA": -418.0, "HSE06-D3(BJ)": -317.6}, {"member": "8 layers, as AbA BcB CaC AbA BcB CaC AbA BcB", "r²SCAN+rVV10": -367.0, "LDA": -489.3, "HSE06-D3(BJ)": -367.0}], "agreement": {"margin": 2.0, "all methods": {"on_each_member's_sign": {"disagree": 0}, "on_each_pair's_order": {"agree": 15, "disagree": 0}}, "LDA against r²SCAN+rVV10": {"on_each_member's_sign": {"disagree": 0}, "on_each_pair's_order": {"agree": 15, "disagree": 0}, "mean_difference": -76.0, "mean_absolute_difference_as_percent_of_the_mean_size": 32.0, "mean_absolute_difference_in_changes_between_members_as_percent_of_their_mean_size": 32.8}, "HSE06-D3(BJ) against r²SCAN+rVV10": {"on_each_member's_sign": {"disagree": 0}, "on_each_pair's_order": {"agree": 15, "disagree": 0}, "mean_difference": 0.233, "mean_absolute_difference_as_percent_of_the_mean_size": 0.1, "mean_absolute_difference_in_changes_between_members_as_percent_of_their_mean_size": 0.4}}}, {"quantity": "the binding energy per interface, in meV/Å²"}, {"quantity": "the gap, in eV", "methods_and_checks": ["Plane-wave PAW DFT in VASP, for free-standing layers with static nuclei, each in its method's own structure. Any values in HSE06 or the RPA are instead single points on the r²SCAN+rVV10 structures. Each layer's type of structure is assumed, and it may never have been made in that form. A stacking's letters are its planes' sites from the bottom, with capitals for the anions and a space between layers. A step is the electrostatic potential in the vacuum above less that below. r²SCAN+rVV10's steps are 10% off measured ones in bilayers and 20% in thicker stacks, for BN and dichalcogenides. It puts MoS₂'s above those of WS₂, MoSe₂ and WSe₂, where the one study of all four puts it lowest. Binding energies and gaps weren't checked against measurements. "], "members": [{"member": "3 layers, as AbA BcB CaC", "r²SCAN+rVV10": 1.074, "LDA": 0.839, "HSE06": 1.402}, {"member": "4 layers, as AbA BcB CaC AbA", "r²SCAN+rVV10": 1.007, "LDA": 0.755, "HSE06": 1.336}, {"member": "5 layers, as AbA BcB CaC AbA BcB", "r²SCAN+rVV10": 0.947, "LDA": 0.682, "HSE06": 1.278}, {"member": "6 layers, as AbA BcB CaC AbA BcB CaC", "r²SCAN+rVV10": 0.895, "LDA": 0.613, "HSE06": 1.225}, {"member": "7 layers, as AbA BcB CaC AbA BcB CaC AbA", "r²SCAN+rVV10": 0.842, "LDA": 0.543, "HSE06": 1.171}, {"member": "8 layers, as AbA BcB CaC AbA BcB CaC AbA BcB", "r²SCAN+rVV10": 0.795, "LDA": 0.471, "HSE06": 1.122}], "agreement": {"margin": 0.01, "all methods": {"on_each_member's_sign": {"disagree": 0}, "on_each_pair's_order": {"agree": 15, "disagree": 0}}, "LDA against r²SCAN+rVV10": {"on_each_member's_sign": {"disagree": 0}, "on_each_pair's_order": {"agree": 15, "disagree": 0}, "mean_difference": -0.276, "mean_absolute_difference_as_percent_of_the_mean_size": 29.8, "mean_absolute_difference_in_changes_between_members_as_percent_of_their_mean_size": 31.1}, "HSE06 against r²SCAN+rVV10": {"on_each_member's_sign": {"disagree": 0}, "on_each_pair's_order": {"agree": 15, "disagree": 0}, "mean_difference": 0.329, "mean_absolute_difference_as_percent_of_the_mean_size": 35.5, "mean_absolute_difference_in_changes_between_members_as_percent_of_their_mean_size": 1.3}}}]}